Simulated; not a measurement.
{"material": "amorphous TiO₂ on 4H-SiC", "family": "amorphous insulators on GaN and silicon carbide", "design": {"channel": "4H-SiC", "host": "Ti", "guest": null, "share": 0.3, "nitrogen": 0}, "what": "one periodic stack of amorphous TiO₂ and 4H-SiC(0001), with two interfaces", "formula": "Ti32C120H24O76Si120", "method": "Quenched from the melt with the learned potential PET-MAD, and partly relaxed in r²SCAN with the channel's inner planes held. The barriers use this stack's line-up, HSE06 edges for the channel, and dielectric-dependent PBE0 edges for the vibrating glass. The channel is two mirrored halves, whose backs are capped with hydrogen and face each other across a gap.", "check_against_measurements": {"summary": "Barriers for holes were compared with 18 photoemission values from three groups, mostly of simple oxides on GaN. A change of insulator within one group's values was 0.63 eV off, against 1.03 eV for predicting no change, but among the metal oxides alone it was hardly better than predicting no change. Barriers for electrons failed the same check (1.6 eV off, no better than no change), and oxynitrides, the interface's own dipole and the other properties are unchecked.", "properties": {"barrier for holes": {"bar": "missed, with an error in a change of 0.63 eV, where 0.5 was allowed and predicting no change gives 1.03", "least_change_taken_as_resolved": "0.65 eV"}}, "failed": {"barrier for electrons": "an error in a change of 1.63 eV, against a bar of 0.50 and 1.60 for predicting no change"}}, "caveats": ["The hybrid's gaps of these glasses can miss those of real films by about 2 eV either way. Silica's is 9.9 eV against a measured 8.9 (Afanas'ev and Stesmans, 2000), and MgO's barriers on GaN are 2.3 eV for holes and 0.1 for electrons, against a measured 1.2 and 2.8 (Supardan and colleagues, 2019)."], "caution": "Some of these results are doubtful; see the notes after them.", "quench_ps": 14.1, "barriers_ev": {"electrons": -0.335, "holes": 1.857}, "r2scan_gap_at_one_k_point_ev": 1.351, "largest_force_left_ev_angstrom": 0.086, "structure_from_learned_potential": {"lattice_angstrom": [[9.228, 5.328, 0.0], [-9.228, 5.328, 0.0], [0.0, 0.0, 45.242]], "sites_fractional": [["Si", 0.995, 0.4972, 0.6061], ["Si", 0.1673, 0.8358, 0.6056], ["Si", 0.9968, 0.0018, 0.6045], ["Si", 0.1656, 0.3316, 0.6067], ["Si", 0.3291, 0.6703, 0.6077], ["Si", 0.3355, 0.1688, 0.6051], ["Si", 0.5071, 0.5103, 0.6081], ["Si", 0.6636, 0.8344, 0.6032], ["Si", 0.4986, 0.0, 0.6048], ["Si", 0.6651, 0.3332, 0.6063], ["Si", 0.8317, 0.6709, 0.6053], ["Si", 0.8303, 0.164, 0.6045], ["C", 0.1624, 0.6655, 0.5924], ["C", 0.3336, 0.0014, 0.5912], ["C", 0.1678, 0.1677, 0.5917], ["C", 0.3337, 0.5028, 0.5946], ["C", 0.4956, 0.8328, 0.5913], ["C", 0.5015, 0.3392, 0.5928], ["C", 0.6669, 0.67, 0.5906], ["C", 0.8303, 0.0001, 0.5901], ["C", 0.6653, 0.1674, 0.5914], ["C", 0.8307, 0.5013, 0.5924], ["C", 0.0006, 0.8354, 0.5921], ["C", 0.9991, 0.3323, 0.5919], ["Si", 0.1659, 0.6661, 0.5505], ["Si", 0.3333, 0.0002, 0.5499], ["Si", 0.1671, 0.1671, 0.5501], ["Si", 0.3336, 0.5007, 0.5514], ["Si", 0.4987, 0.8328, 0.5499], ["Si", 0.5005, 0.335, 0.5507], ["Si", 0.6664, 0.6667, 0.5497], ["Si", 0.8328, 0.0, 0.5493], ["Si", 0.6663, 0.1669, 0.5499], ["Si", 0.8327, 0.5001, 0.5504], ["Si", 0.0002, 0.8335, 0.5502], ["Si", 0.0001, 0.3332, 0.5503], ["C", 0.1667, 0.5, 0.5363], ["C", 0.3333, 0.8333, 0.5363], ["C", 0.1667, 1.0, 0.5363], ["C", 0.3333, 0.3333, 0.5363], ["C", 0.5, 0.6667, 0.5363], ["C", 0.5, 0.1667, 0.5363], ["C", 0.6667, 0.5, 0.5363], ["C", 0.8333, 0.8333, 0.5363], ["C", 0.6667, 1.0, 0.5363], ["C", 0.8333, 0.3333, 0.5363], ["C", 0.0, 0.6667, 0.5363], ["C", 0.0, 0.1667, 0.5363], ["Si", 0.1667, 0.5, 0.4944], ["Si", 0.3333, 0.8333, 0.4944], ["Si", 0.1667, 1.0, 0.4944], ["Si", 0.3333, 0.3333, 0.4944], ["Si", 0.5, 0.6667, 0.4944], ["Si", 0.5, 0.1667, 0.4944], ["Si", 0.6667, 0.5, 0.4944], ["Si", 0.8333, 0.8333, 0.4944], ["Si", 0.6667, 1.0, 0.4944], ["Si", 0.8333, 0.3333, 0.4944], ["Si", 0.0, 0.6667, 0.4944], ["Si", 0.0, 0.1667, 0.4944], ["C", 0.1667, 0.6667, 0.4805], ["C", 0.3333, 0.0, 0.4805], ["C", 0.1667, 0.1667, 0.4805], ["C", 0.3333, 0.5, 0.4805], ["C", 0.5, 0.8333, 0.4805], ["C", 0.5, 0.3333, 0.4805], ["C", 0.6667, 0.6667, 0.4805], ["C", 0.8333, 0.0, 0.4805], ["C", 0.6667, 0.1667, 0.4805], ["C", 0.8333, 0.5, 0.4805], ["C", 0.0, 0.8333, 0.4805], ["C", 0.0, 0.3333, 0.4805], ["Si", 0.1667, 0.6667, 0.4388], ["Si", 0.3333, 0.0, 0.4388], ["Si", 0.1667, 0.1667, 0.4388], ["Si", 0.3333, 0.5, 0.4388], ["Si", 0.5, 0.8333, 0.4388], ["Si", 0.5, 0.3333, 0.4388], ["Si", 0.6667, 0.6667, 0.4388], ["Si", 0.8333, 0.0, 0.4388], ["Si", 0.6667, 0.1667, 0.4388], ["Si", 0.8333, 0.5, 0.4388], ["Si", 0.0, 0.8333, 0.4388], ["Si", 0.0, 0.3333, 0.4388], ["C", 1.0, 0.5, 0.425], ["C", 0.1667, 0.8333, 0.425], ["C", 0.0, 0.0, 0.425], ["C", 0.1667, 0.3333, 0.425], ["C", 0.3333, 0.6667, 0.425], ["C", 0.3333, 0.1667, 0.425], ["C", 0.5, 0.5, 0.425], ["C", 0.6667, 0.8333, 0.425], ["C", 0.5, 1.0, 0.425], ["C", 0.6667, 0.3333, 0.425], ["C", 0.8333, 0.6667, 0.425], ["C", 0.8333, 0.1667, 0.425], ["Si", 1.0, 0.5, 0.3831], ["Si", 0.1667, 0.8333, 0.3831], ["Si", 0.0, 0.0, 0.3831], ["Si", 0.1667, 0.3333, 0.3831], ["Si", 0.3333, 0.6667, 0.3831], ["Si", 0.3333, 0.1667, 0.3831], ["Si", 0.5, 0.5, 0.3831], ["Si", 0.6667, 0.8333, 0.3831], ["Si", 0.5, 1.0, 0.3831], ["Si", 0.6667, 0.3333, 0.3831], ["Si", 0.8333, 0.6667, 0.3831], ["Si", 0.8333, 0.1667, 0.3831], ["C", 0.1667, 0.6667, 0.3692], ["C", 0.3333, 0.0, 0.3692], ["C", 0.1667, 0.1667, 0.3692], ["C", 0.3333, 0.5, 0.3692], ["C", 0.5, 0.8333, 0.3692], ["C", 0.5, 0.3333, 0.3692], ["C", 0.6667, 0.6667, 0.3692], ["C", 0.8333, 0.0, 0.3692], ["C", 0.6667, 0.1667, 0.3692], ["C", 0.8333, 0.5, 0.3692], ["C", 0.0, 0.8333, 0.3692], ["C", 0.0, 0.3333, 0.3692], ["H", 0.1667, 0.6667, 0.3455], ["H", 0.3333, 0.0, 0.3455], ["H", 0.1667, 0.1667, 0.3455], ["H", 0.3333, 0.5, 0.3455], ["H", 0.5, 0.8333, 0.3455], ["H", 0.5, 0.3333, 0.3455], ["H", 0.6667, 0.6667, 0.3455], ["H", 0.8333, 0.0, 0.3455], ["H", 0.6667, 0.1667, 0.3455], ["H", 0.8333, 0.5, 0.3455], ["H", 0.0, 0.8333, 0.3455], ["H", 0.0, 0.3333, 0.3455], ["Si", 0.9973, 0.5012, 0.9998], ["Si", 0.1648, 0.8347, 0.0008], ["Si", 0.993, 0.0012, 0.998], ["Si", 0.1666, 0.3399, 0.9993], ["Si", 0.3326, 0.6705, 0.0008], ["Si", 0.3319, 0.167, 0.9991], ["Si", 0.492, 0.5021, 0.9971], ["Si", 0.6636, 0.8376, 0.0002], ["Si", 0.5003, 0.0022, 0.002], ["Si", 0.6613, 0.3307, 0.9987], ["Si", 0.8316, 0.6678, 0.9987], ["Si", 0.8307, 0.1679, 0.0003], ["C", 0.1643, 0.6675, 0.0142], ["C", 0.3315, 0.0013, 0.0141], ["C", 0.164, 0.168, 0.0116], ["C", 0.3315, 0.5033, 0.0144], ["C", 0.4981, 0.8351, 0.015], ["C", 0.4969, 0.3362, 0.0124], ["C", 0.6636, 0.6675, 0.0117], ["C", 0.8309, 0.0017, 0.0143], ["C", 0.6661, 0.1693, 0.0145], ["C", 0.8286, 0.4992, 0.0129], ["C", 0.997, 0.836, 0.0132], ["C", 0.9979, 0.3349, 0.0134], ["Si", 0.1662, 0.6665, 0.0558], ["Si", 0.3329, 0.0003, 0.0558], ["Si", 0.1661, 0.1668, 0.0547], ["Si", 0.3333, 0.5004, 0.0556], ["Si", 0.4998, 0.8334, 0.0562], ["Si", 0.4995, 0.3343, 0.0548], ["Si", 0.666, 0.6663, 0.0547], ["Si", 0.8331, 0.0002, 0.0556], ["Si", 0.6669, 0.1675, 0.0559], ["Si", 0.8322, 0.4997, 0.0551], ["Si", 0.9991, 0.8339, 0.0552], ["Si", 0.9998, 0.3338, 0.0554], ["C", 0.1667, 0.5, 0.0694], ["C", 0.3333, 0.8333, 0.0694], ["C", 0.1667, 1.0, 0.0694], ["C", 0.3333, 0.3333, 0.0694], ["C", 0.5, 0.6667, 0.0694], ["C", 0.5, 0.1667, 0.0694], ["C", 0.6667, 0.5, 0.0694], ["C", 0.8333, 0.8333, 0.0694], ["C", 0.6667, 1.0, 0.0694], ["C", 0.8333, 0.3333, 0.0694], ["C", 0.0, 0.6667, 0.0694], ["C", 0.0, 0.1667, 0.0694], ["Si", 0.1667, 0.5, 0.1113], ["Si", 0.3333, 0.8333, 0.1113], ["Si", 0.1667, 1.0, 0.1113], ["Si", 0.3333, 0.3333, 0.1113], ["Si", 0.5, 0.6667, 0.1113], ["Si", 0.5, 0.1667, 0.1113], ["Si", 0.6667, 0.5, 0.1113], ["Si", 0.8333, 0.8333, 0.1113], ["Si", 0.6667, 1.0, 0.1113], ["Si", 0.8333, 0.3333, 0.1113], ["Si", 0.0, 0.6667, 0.1113], ["Si", 0.0, 0.1667, 0.1113], ["C", 0.1667, 0.6667, 0.1252], ["C", 0.3333, 0.0, 0.1252], ["C", 0.1667, 0.1667, 0.1252], ["C", 0.3333, 0.5, 0.1252], ["C", 0.5, 0.8333, 0.1252], ["C", 0.5, 0.3333, 0.1252], ["C", 0.6667, 0.6667, 0.1252], ["C", 0.8333, 0.0, 0.1252], ["C", 0.6667, 0.1667, 0.1252], ["C", 0.8333, 0.5, 0.1252], ["C", 0.0, 0.8333, 0.1252], ["C", 0.0, 0.3333, 0.1252], ["Si", 0.1667, 0.6667, 0.167], ["Si", 0.3333, 0.0, 0.167], ["Si", 0.1667, 0.1667, 0.167], ["Si", 0.3333, 0.5, 0.167], ["Si", 0.5, 0.8333, 0.167], ["Si", 0.5, 0.3333, 0.167], ["Si", 0.6667, 0.6667, 0.167], ["Si", 0.8333, 0.0, 0.167], ["Si", 0.6667, 0.1667, 0.167], ["Si", 0.8333, 0.5, 0.167], ["Si", 0.0, 0.8333, 0.167], ["Si", 0.0, 0.3333, 0.167], ["C", 1.0, 0.5, 0.1808], ["C", 0.1667, 0.8333, 0.1808], ["C", 0.0, 0.0, 0.1808], ["C", 0.1667, 0.3333, 0.1808], ["C", 0.3333, 0.6667, 0.1808], ["C", 0.3333, 0.1667, 0.1808], ["C", 0.5, 0.5, 0.1808], ["C", 0.6667, 0.8333, 0.1808], ["C", 0.5, 1.0, 0.1808], ["C", 0.6667, 0.3333, 0.1808], ["C", 0.8333, 0.6667, 0.1808], ["C", 0.8333, 0.1667, 0.1808], ["Si", 1.0, 0.5, 0.2226], ["Si", 0.1667, 0.8333, 0.2226], ["Si", 0.0, 0.0, 0.2226], ["Si", 0.1667, 0.3333, 0.2226], ["Si", 0.3333, 0.6667, 0.2226], ["Si", 0.3333, 0.1667, 0.2226], ["Si", 0.5, 0.5, 0.2226], ["Si", 0.6667, 0.8333, 0.2226], ["Si", 0.5, 1.0, 0.2226], ["Si", 0.6667, 0.3333, 0.2226], ["Si", 0.8333, 0.6667, 0.2226], ["Si", 0.8333, 0.1667, 0.2226], ["C", 0.1667, 0.6667, 0.2366], ["C", 0.3333, 0.0, 0.2366], ["C", 0.1667, 0.1667, 0.2366], ["C", 0.3333, 0.5, 0.2366], ["C", 0.5, 0.8333, 0.2366], ["C", 0.5, 0.3333, 0.2366], ["C", 0.6667, 0.6667, 0.2366], ["C", 0.8333, 0.0, 0.2366], ["C", 0.6667, 0.1667, 0.2366], ["C", 0.8333, 0.5, 0.2366], ["C", 0.0, 0.8333, 0.2366], ["C", 0.0, 0.3333, 0.2366], ["H", 0.1667, 0.6667, 0.2602], ["H", 0.3333, 0.0, 0.2602], ["H", 0.1667, 0.1667, 0.2602], ["H", 0.3333, 0.5, 0.2602], ["H", 0.5, 0.8333, 0.2602], ["H", 0.5, 0.3333, 0.2602], ["H", 0.6667, 0.6667, 0.2602], ["H", 0.8333, 0.0, 0.2602], ["H", 0.6667, 0.1667, 0.2602], ["H", 0.8333, 0.5, 0.2602], ["H", 0.0, 0.8333, 0.2602], ["H", 0.0, 0.3333, 0.2602], ["O", 0.9987, 0.5161, 0.9637], ["O", 0.0676, 0.0774, 0.6925], ["O", 0.6577, 0.8566, 0.9643], ["O", 0.7452, 0.4921, 0.8471], ["O", 0.8729, 0.2773, 0.753], ["O", 0.656, 0.1567, 0.6849], ["O", 0.3469, 0.6837, 0.9644], ["Ti", 0.2458, 0.6148, 0.8403], ["Ti", 0.6445, 0.0262, 0.8206], ["O", 0.6625, 0.316, 0.6427], ["Ti", 0.2569, 0.3547, 0.8225], ["O", 0.3787, 0.3679, 0.789], ["Ti", 0.8407, 0.0762, 0.7599], ["O", 0.6704, 0.9444, 0.9138], ["O", 0.4892, 0.8997, 0.7989], ["O", 0.6612, 0.7026, 0.8699], ["O", 0.7798, 0.8726, 0.7436], ["O", 0.1799, 0.5683, 0.7626], ["O", 0.1327, 0.693, 0.6929], ["O", 0.8221, 0.6859, 0.6411], ["O", 0.9374, 0.7833, 0.8318], ["Ti", 0.9513, 0.9312, 0.7169], ["O", 0.6845, 0.2113, 0.8272], ["Ti", 0.3383, 0.7541, 0.7773], ["O", 0.3448, 0.1566, 0.9627], ["O", 0.0618, 0.7462, 0.908], ["O", 0.4915, 0.8572, 0.6914], ["O", 0.1558, 0.8244, 0.9645], ["Ti", 0.6069, 0.823, 0.7246], ["O", 0.2123, 0.7388, 0.8089], ["Ti", 0.4837, 0.1879, 0.6692], ["O", 0.7603, 0.9184, 0.688], ["O", 0.2037, 0.0655, 0.9021], ["O", 0.8294, 0.1639, 0.9639], ["O", 0.8508, 0.6706, 0.9623], ["O", 0.3197, 0.6909, 0.6434], ["O", 0.9462, 0.4473, 0.808], ["Ti", 0.8542, 0.0493, 0.9381], ["O", 0.6565, 0.8354, 0.6397], ["Ti", 0.8317, 0.3809, 0.8417], ["Ti", 0.0683, 0.3551, 0.892], ["O", 0.1841, 0.8436, 0.6415], ["O", 0.1516, 0.3101, 0.6427], ["O", 0.114, 0.2465, 0.7971], ["O", 0.4936, 0.2533, 0.9066], ["O", 0.9713, 0.1723, 0.9108], ["O", 0.3526, 0.0129, 0.6913], ["O", 0.4831, 0.7129, 0.7557], ["Ti", 0.9737, 0.6721, 0.7141], ["O", 0.2434, 0.9186, 0.8589], ["O", 0.501, 0.9954, 0.6413], ["Ti", 0.5758, 0.8033, 0.8811], ["O", 0.6584, 0.9515, 0.8545], ["O", 0.5715, 0.5132, 0.7487], ["O", 0.3436, 0.568, 0.8088], ["Ti", 0.8453, 0.3382, 0.6686], ["O", 0.906, 0.3384, 0.8735], ["Ti", 0.992, 0.472, 0.7694], ["Ti", 0.7173, 0.2293, 0.7252], ["O", 0.817, 0.4173, 0.7021], ["O", 0.4494, 0.6951, 0.9153], ["O", 0.3311, 0.8705, 0.7489], ["O", 0.9314, 0.581, 0.7497], ["Ti", 0.3114, 0.5024, 0.938], ["O", 0.0797, 0.6193, 0.8553], ["O", 0.1469, 0.5027, 0.9159], ["Ti", 0.2094, 0.2416, 0.7616], ["O", 0.6804, 0.032, 0.734], ["O", 0.6403, 0.3013, 0.9626], ["O", 0.4043, 0.9558, 0.917], ["O", 0.5416, 0.5479, 0.6435], ["O", 0.2842, 0.3723, 0.906], ["Ti", 0.2856, 0.8077, 0.6697], ["O", 0.5586, 0.6471, 0.6994], ["O", 0.3171, 0.2685, 0.8497], ["O", 0.3942, 0.7297, 0.8615], ["Ti", 0.1053, 0.7767, 0.8369], ["O", 0.9714, 0.4739, 0.6418], ["Ti", 0.6964, 0.7086, 0.6655], ["O", 0.9687, 0.0015, 0.9619], ["Ti", 0.4883, 0.1591, 0.941], ["O", 0.6456, 0.6421, 0.806], ["O", 0.0712, 0.8647, 0.7278], ["Ti", 0.7484, 0.658, 0.8399], ["O", 0.5444, 0.1828, 0.7385], ["Ti", 0.4985, 0.5658, 0.7814], ["Ti", 0.505, 0.8508, 0.94], ["O", 0.5055, 0.0052, 0.9657], ["O", 0.1775, 0.3665, 0.9637], ["Ti", 0.6407, 0.9774, 0.6687], ["O", 0.9426, 0.2634, 0.6883], ["O", 0.1744, 0.4208, 0.8527], ["O", 0.465, 0.5038, 0.9614], ["O", 0.3567, 0.1716, 0.6409], ["Ti", 0.3333, 0.2467, 0.8899], ["Ti", 0.0106, 0.163, 0.6653], ["Ti", 0.2311, 0.9122, 0.8991], ["O", 0.8496, 0.733, 0.6973], ["Ti", 0.3515, 0.0326, 0.7331], ["O", 0.0159, 0.1039, 0.7465], ["Ti", 0.4689, 0.4578, 0.7159], ["Ti", 0.0083, 0.6735, 0.9452], ["O", 0.2869, 0.3754, 0.7312], ["O", 0.4882, 0.3253, 0.6926], ["O", 0.2721, 0.1177, 0.7543], ["O", 0.9818, 0.0127, 0.6394], ["O", 0.7949, 0.0443, 0.7972], ["O", 0.823, 0.1522, 0.641]]}, "structure_after_r2scan": {"lattice_angstrom": [[9.228, 5.328, 0.0], [-9.228, 5.328, 0.0], [0.0, 0.0, 45.242]], "sites_fractional": [["Si", 0.9962, 0.4939, 0.6067], ["Si", 0.1683, 0.8322, 0.6062], ["Si", 0.9976, 0.9984, 0.6046], ["Si", 0.1658, 0.3282, 0.6066], ["Si", 0.3309, 0.6665, 0.6068], ["Si", 0.3362, 0.1651, 0.6058], ["Si", 0.5053, 0.5053, 0.607], ["Si", 0.664, 0.8315, 0.6022], ["Si", 0.499, 0.9964, 0.605], ["Si", 0.6666, 0.3293, 0.6068], ["Si", 0.8329, 0.6675, 0.6056], ["Si", 0.8314, 0.1608, 0.6044], ["C", 0.1631, 0.6624, 0.5927], ["C", 0.3339, 0.9984, 0.5917], ["C", 0.1687, 0.1647, 0.592], ["C", 0.3335, 0.4991, 0.5941], ["C", 0.4965, 0.8305, 0.5909], ["C", 0.5021, 0.3353, 0.5932], ["C", 0.6677, 0.6666, 0.5905], ["C", 0.8316, 0.9973, 0.5901], ["C", 0.6657, 0.1641, 0.5917], ["C", 0.8317, 0.4984, 0.593], ["C", 0.0014, 0.8323, 0.5925], ["C", 0.9997, 0.3298, 0.5921], ["Si", 0.1657, 0.6656, 0.5506], ["Si", 0.3333, 0.9996, 0.5501], ["Si", 0.1674, 0.1664, 0.5503], ["Si", 0.3333, 0.4998, 0.551], ["Si", 0.4987, 0.8328, 0.5496], ["Si", 0.5006, 0.3341, 0.5507], ["Si", 0.6668, 0.6662, 0.5495], ["Si", 0.8331, 0.9998, 0.5492], ["Si", 0.6663, 0.1662, 0.55], ["Si", 0.8328, 0.4996, 0.5506], ["Si", 0.0004, 0.833, 0.5503], ["Si", 0.0001, 0.3328, 0.5503], ["C", 0.1667, 0.5, 0.5363], ["C", 0.3333, 0.8333, 0.5363], ["C", 0.1667, 1.0, 0.5363], ["C", 0.3333, 0.3333, 0.5363], ["C", 0.5, 0.6667, 0.5363], ["C", 0.5, 0.1667, 0.5363], ["C", 0.6667, 0.5, 0.5363], ["C", 0.8333, 0.8333, 0.5363], ["C", 0.6667, 1.0, 0.5363], ["C", 0.8333, 0.3333, 0.5363], ["C", 0.0, 0.6667, 0.5363], ["C", 0.0, 0.1667, 0.5363], ["Si", 0.1667, 0.5, 0.4944], ["Si", 0.3333, 0.8333, 0.4944], ["Si", 0.1667, 1.0, 0.4944], ["Si", 0.3333, 0.3333, 0.4944], ["Si", 0.5, 0.6667, 0.4944], ["Si", 0.5, 0.1667, 0.4944], ["Si", 0.6667, 0.5, 0.4944], ["Si", 0.8333, 0.8333, 0.4944], ["Si", 0.6667, 1.0, 0.4944], ["Si", 0.8333, 0.3333, 0.4944], ["Si", 0.0, 0.6667, 0.4944], ["Si", 0.0, 0.1667, 0.4944], ["C", 0.1667, 0.6667, 0.4805], ["C", 0.3333, 0.0, 0.4805], ["C", 0.1667, 0.1667, 0.4805], ["C", 0.3333, 0.5, 0.4805], ["C", 0.5, 0.8333, 0.4805], ["C", 0.5, 0.3333, 0.4805], ["C", 0.6667, 0.6667, 0.4805], ["C", 0.8333, 0.0, 0.4805], ["C", 0.6667, 0.1667, 0.4805], ["C", 0.8333, 0.5, 0.4805], ["C", 0.0, 0.8333, 0.4805], ["C", 0.0, 0.3333, 0.4805], ["Si", 0.1667, 0.6667, 0.4388], ["Si", 0.3333, 0.0, 0.4388], ["Si", 0.1667, 0.1667, 0.4388], ["Si", 0.3333, 0.5, 0.4388], ["Si", 0.5, 0.8333, 0.4388], ["Si", 0.5, 0.3333, 0.4388], ["Si", 0.6667, 0.6667, 0.4388], ["Si", 0.8333, 0.0, 0.4388], ["Si", 0.6667, 0.1667, 0.4388], ["Si", 0.8333, 0.5, 0.4388], ["Si", 0.0, 0.8333, 0.4388], ["Si", 0.0, 0.3333, 0.4388], ["C", 1.0, 0.5, 0.425], ["C", 0.1667, 0.8333, 0.425], ["C", 0.0, 0.0, 0.425], ["C", 0.1667, 0.3333, 0.425], ["C", 0.3333, 0.6667, 0.425], ["C", 0.3333, 0.1667, 0.425], ["C", 0.5, 0.5, 0.425], ["C", 0.6667, 0.8333, 0.425], ["C", 0.5, 1.0, 0.425], ["C", 0.6667, 0.3333, 0.425], ["C", 0.8333, 0.6667, 0.425], ["C", 0.8333, 0.1667, 0.425], ["Si", 1.0, 0.5, 0.3831], ["Si", 0.1667, 0.8333, 0.3831], ["Si", 0.0, 0.0, 0.3831], ["Si", 0.1667, 0.3333, 0.3831], ["Si", 0.3333, 0.6667, 0.3831], ["Si", 0.3333, 0.1667, 0.3831], ["Si", 0.5, 0.5, 0.3831], ["Si", 0.6667, 0.8333, 0.3831], ["Si", 0.5, 1.0, 0.3831], ["Si", 0.6667, 0.3333, 0.3831], ["Si", 0.8333, 0.6667, 0.3831], ["Si", 0.8333, 0.1667, 0.3831], ["C", 0.1667, 0.6667, 0.3692], ["C", 0.3333, 0.0, 0.3692], ["C", 0.1667, 0.1667, 0.3692], ["C", 0.3333, 0.5, 0.3692], ["C", 0.5, 0.8333, 0.3692], ["C", 0.5, 0.3333, 0.3692], ["C", 0.6667, 0.6667, 0.3692], ["C", 0.8333, 0.0, 0.3692], ["C", 0.6667, 0.1667, 0.3692], ["C", 0.8333, 0.5, 0.3692], ["C", 0.0, 0.8333, 0.3692], ["C", 0.0, 0.3333, 0.3692], ["H", 0.1667, 0.6667, 0.3455], ["H", 0.3333, 0.0, 0.3455], ["H", 0.1667, 0.1667, 0.3455], ["H", 0.3333, 0.5, 0.3455], ["H", 0.5, 0.8333, 0.3455], ["H", 0.5, 0.3333, 0.3455], ["H", 0.6667, 0.6667, 0.3455], ["H", 0.8333, 0.0, 0.3455], ["H", 0.6667, 0.1667, 0.3455], ["H", 0.8333, 0.5, 0.3455], ["H", 0.0, 0.8333, 0.3455], ["H", 0.0, 0.3333, 0.3455], ["Si", 0.0003, 0.5018, 0.9999], ["Si", 0.1664, 0.834, 0.001], ["Si", 0.9956, 0.0002, 0.9989], ["Si", 0.1696, 0.3388, 0.9997], ["Si", 0.3356, 0.669, 0.0005], ["Si", 0.3352, 0.1674, 0.0], ["Si", 0.4961, 0.5005, 0.9987], ["Si", 0.6663, 0.8377, 0.0004], ["Si", 0.502, 0.001, 0.0014], ["Si", 0.6658, 0.3329, 0.0007], ["Si", 0.8338, 0.668, 0.9994], ["Si", 0.8335, 0.1672, 0.0003], ["C", 0.1677, 0.6675, 0.014], ["C", 0.3337, 0.0005, 0.014], ["C", 0.1665, 0.1675, 0.0121], ["C", 0.3341, 0.5027, 0.0146], ["C", 0.4998, 0.8348, 0.0147], ["C", 0.4999, 0.3357, 0.0135], ["C", 0.6661, 0.6678, 0.0122], ["C", 0.8332, 0.0017, 0.0146], ["C", 0.6679, 0.168, 0.0144], ["C", 0.8324, 0.5004, 0.0135], ["C", 0.9994, 0.8355, 0.0136], ["C", 0.0003, 0.3349, 0.0132], ["Si", 0.1669, 0.6664, 0.0556], ["Si", 0.3332, 0.9998, 0.0557], ["Si", 0.1665, 0.1666, 0.0549], ["Si", 0.3335, 0.5005, 0.0557], ["Si", 0.4998, 0.8334, 0.056], ["Si", 0.4998, 0.334, 0.0554], ["Si", 0.6665, 0.6666, 0.0549], ["Si", 0.8333, 0.0002, 0.0558], ["Si", 0.6671, 0.1668, 0.0559], ["Si", 0.8329, 0.4999, 0.0554], ["Si", 0.9995, 0.8339, 0.0554], ["Si", 0.0, 0.3337, 0.0553], ["C", 0.1667, 0.5, 0.0694], ["C", 0.3333, 0.8333, 0.0694], ["C", 0.1667, 1.0, 0.0694], ["C", 0.3333, 0.3333, 0.0694], ["C", 0.5, 0.6667, 0.0694], ["C", 0.5, 0.1667, 0.0694], ["C", 0.6667, 0.5, 0.0694], ["C", 0.8333, 0.8333, 0.0694], ["C", 0.6667, 1.0, 0.0694], ["C", 0.8333, 0.3333, 0.0694], ["C", 0.0, 0.6667, 0.0694], ["C", 0.0, 0.1667, 0.0694], ["Si", 0.1667, 0.5, 0.1113], ["Si", 0.3333, 0.8333, 0.1113], ["Si", 0.1667, 1.0, 0.1113], ["Si", 0.3333, 0.3333, 0.1113], ["Si", 0.5, 0.6667, 0.1113], ["Si", 0.5, 0.1667, 0.1113], ["Si", 0.6667, 0.5, 0.1113], ["Si", 0.8333, 0.8333, 0.1113], ["Si", 0.6667, 1.0, 0.1113], ["Si", 0.8333, 0.3333, 0.1113], ["Si", 0.0, 0.6667, 0.1113], ["Si", 0.0, 0.1667, 0.1113], ["C", 0.1667, 0.6667, 0.1252], ["C", 0.3333, 0.0, 0.1252], ["C", 0.1667, 0.1667, 0.1252], ["C", 0.3333, 0.5, 0.1252], ["C", 0.5, 0.8333, 0.1252], ["C", 0.5, 0.3333, 0.1252], ["C", 0.6667, 0.6667, 0.1252], ["C", 0.8333, 0.0, 0.1252], ["C", 0.6667, 0.1667, 0.1252], ["C", 0.8333, 0.5, 0.1252], ["C", 0.0, 0.8333, 0.1252], ["C", 0.0, 0.3333, 0.1252], ["Si", 0.1667, 0.6667, 0.167], ["Si", 0.3333, 0.0, 0.167], ["Si", 0.1667, 0.1667, 0.167], ["Si", 0.3333, 0.5, 0.167], ["Si", 0.5, 0.8333, 0.167], ["Si", 0.5, 0.3333, 0.167], ["Si", 0.6667, 0.6667, 0.167], ["Si", 0.8333, 0.0, 0.167], ["Si", 0.6667, 0.1667, 0.167], ["Si", 0.8333, 0.5, 0.167], ["Si", 0.0, 0.8333, 0.167], ["Si", 0.0, 0.3333, 0.167], ["C", 1.0, 0.5, 0.1808], ["C", 0.1667, 0.8333, 0.1808], ["C", 0.0, 0.0, 0.1808], ["C", 0.1667, 0.3333, 0.1808], ["C", 0.3333, 0.6667, 0.1808], ["C", 0.3333, 0.1667, 0.1808], ["C", 0.5, 0.5, 0.1808], ["C", 0.6667, 0.8333, 0.1808], ["C", 0.5, 1.0, 0.1808], ["C", 0.6667, 0.3333, 0.1808], ["C", 0.8333, 0.6667, 0.1808], ["C", 0.8333, 0.1667, 0.1808], ["Si", 1.0, 0.5, 0.2226], ["Si", 0.1667, 0.8333, 0.2226], ["Si", 0.0, 0.0, 0.2226], ["Si", 0.1667, 0.3333, 0.2226], ["Si", 0.3333, 0.6667, 0.2226], ["Si", 0.3333, 0.1667, 0.2226], ["Si", 0.5, 0.5, 0.2226], ["Si", 0.6667, 0.8333, 0.2226], ["Si", 0.5, 1.0, 0.2226], ["Si", 0.6667, 0.3333, 0.2226], ["Si", 0.8333, 0.6667, 0.2226], ["Si", 0.8333, 0.1667, 0.2226], ["C", 0.1667, 0.6667, 0.2366], ["C", 0.3333, 0.0, 0.2366], ["C", 0.1667, 0.1667, 0.2366], ["C", 0.3333, 0.5, 0.2366], ["C", 0.5, 0.8333, 0.2366], ["C", 0.5, 0.3333, 0.2366], ["C", 0.6667, 0.6667, 0.2366], ["C", 0.8333, 0.0, 0.2366], ["C", 0.6667, 0.1667, 0.2366], ["C", 0.8333, 0.5, 0.2366], ["C", 0.0, 0.8333, 0.2366], ["C", 0.0, 0.3333, 0.2366], ["H", 0.1667, 0.6667, 0.2602], ["H", 0.3333, 0.0, 0.2602], ["H", 0.1667, 0.1667, 0.2602], ["H", 0.3333, 0.5, 0.2602], ["H", 0.5, 0.8333, 0.2602], ["H", 0.5, 0.3333, 0.2602], ["H", 0.6667, 0.6667, 0.2602], ["H", 0.8333, 0.0, 0.2602], ["H", 0.6667, 0.1667, 0.2602], ["H", 0.8333, 0.5, 0.2602], ["H", 0.0, 0.8333, 0.2602], ["H", 0.0, 0.3333, 0.2602], ["O", 0.0027, 0.519, 0.9637], ["O", 0.0857, 0.0749, 0.6923], ["O", 0.6625, 0.8576, 0.9646], ["O", 0.7588, 0.4584, 0.849], ["O", 0.8921, 0.2638, 0.7534], ["O", 0.6618, 0.1427, 0.6852], ["O", 0.3539, 0.6771, 0.9639], ["Ti", 0.289, 0.606, 0.8409], ["Ti", 0.6825, 0.9954, 0.8202], ["O", 0.6672, 0.3081, 0.6433], ["Ti", 0.2969, 0.3429, 0.824], ["O", 0.4192, 0.3543, 0.7915], ["Ti", 0.8727, 0.0688, 0.7581], ["O", 0.686, 0.9322, 0.9131], ["O", 0.5253, 0.867, 0.7998], ["O", 0.7027, 0.6818, 0.875], ["O", 0.8146, 0.8704, 0.7411], ["O", 0.2057, 0.5436, 0.7642], ["O", 0.1667, 0.6876, 0.6942], ["O", 0.8231, 0.6788, 0.6419], ["O", 0.9618, 0.7489, 0.8335], ["Ti", 0.9916, 0.9276, 0.7175], ["O", 0.7059, 0.1743, 0.8269], ["Ti", 0.3713, 0.7282, 0.7772], ["O", 0.3559, 0.1621, 0.9637], ["O", 0.0615, 0.7341, 0.9074], ["O", 0.506, 0.8438, 0.6918], ["O", 0.156, 0.8228, 0.9646], ["Ti", 0.6341, 0.8165, 0.7235], ["O", 0.2502, 0.722, 0.8093], ["Ti", 0.4893, 0.1726, 0.6687], ["O", 0.7666, 0.9024, 0.6863], ["O", 0.2271, 0.0483, 0.9049], ["O", 0.8328, 0.161, 0.9638], ["O", 0.8513, 0.6703, 0.963], ["O", 0.3297, 0.6855, 0.6428], ["O", 0.9709, 0.4401, 0.8086], ["Ti", 0.8607, 0.0444, 0.9389], ["O", 0.6538, 0.8277, 0.6387], ["Ti", 0.8449, 0.3503, 0.8401], ["Ti", 0.0942, 0.3426, 0.8918], ["O", 0.1869, 0.8359, 0.6423], ["O", 0.1536, 0.307, 0.6428], ["O", 0.1521, 0.2284, 0.8001], ["O", 0.5155, 0.2415, 0.9075], ["O", 0.9861, 0.1664, 0.912], ["O", 0.3669, 0.0018, 0.6923], ["O", 0.5179, 0.6944, 0.7553], ["Ti", 0.0195, 0.6789, 0.7165], ["O", 0.2606, 0.9139, 0.8575], ["O", 0.4998, 0.9888, 0.6421], ["Ti", 0.6168, 0.788, 0.8823], ["O", 0.7117, 0.9256, 0.8534], ["O", 0.6136, 0.4982, 0.7503], ["O", 0.3805, 0.5555, 0.8085], ["Ti", 0.8488, 0.3269, 0.6684], ["O", 0.9367, 0.3287, 0.8706], ["Ti", 0.0166, 0.4567, 0.7697], ["Ti", 0.7322, 0.2135, 0.7251], ["O", 0.8254, 0.3979, 0.7033], ["O", 0.4747, 0.6749, 0.9162], ["O", 0.3627, 0.8516, 0.7503], ["O", 0.9684, 0.5771, 0.7511], ["Ti", 0.3264, 0.49, 0.9385], ["O", 0.1385, 0.6254, 0.8588], ["O", 0.1651, 0.4896, 0.9152], ["Ti", 0.2449, 0.2249, 0.7646], ["O", 0.7021, 0.0178, 0.7338], ["O", 0.6515, 0.3118, 0.9643], ["O", 0.3994, 0.9005, 0.915], ["O", 0.5364, 0.5407, 0.6429], ["O", 0.2983, 0.3524, 0.9079], ["Ti", 0.3026, 0.8065, 0.6679], ["O", 0.5908, 0.6351, 0.7004], ["O", 0.3475, 0.253, 0.8519], ["O", 0.4422, 0.7192, 0.8614], ["Ti", 0.1392, 0.7599, 0.8361], ["O", 0.9754, 0.4689, 0.6427], ["Ti", 0.6876, 0.6968, 0.6628], ["O", 0.9721, 0.9971, 0.9629], ["Ti", 0.5053, 0.1669, 0.9444], ["O", 0.6738, 0.6251, 0.8093], ["O", 0.1233, 0.8728, 0.7302], ["Ti", 0.7753, 0.6314, 0.843], ["O", 0.5593, 0.1594, 0.7394], ["Ti", 0.5357, 0.5501, 0.7825], ["Ti", 0.5048, 0.8312, 0.9381], ["O", 0.5075, 0.0051, 0.9646], ["O", 0.1851, 0.3619, 0.9641], ["Ti", 0.6508, 0.9689, 0.6685], ["O", 0.9418, 0.2433, 0.6891], ["O", 0.2132, 0.4131, 0.8533], ["O", 0.4738, 0.4958, 0.9628], ["O", 0.3591, 0.1657, 0.6418], ["Ti", 0.3522, 0.2286, 0.8919], ["Ti", 0.0202, 0.1564, 0.6652], ["Ti", 0.2386, 0.8866, 0.8977], ["O", 0.9005, 0.7383, 0.7004], ["Ti", 0.3636, 0.0062, 0.7346], ["O", 0.0536, 0.0982, 0.7482], ["Ti", 0.5054, 0.4474, 0.7182], ["Ti", 0.0071, 0.6736, 0.9454], ["O", 0.3283, 0.3644, 0.7351], ["O", 0.5092, 0.3108, 0.6939], ["O", 0.3033, 0.0968, 0.7604], ["O", 0.9823, 0.0049, 0.6398], ["O", 0.8349, 0.0305, 0.7954], ["O", 0.8253, 0.1461, 0.6411]]}, "definitions": "The barrier for holes is the channel's valence edge less the insulator's, and that for electrons is the insulator's conduction edge less the channel's. By our own rule, the glass's valence edge passes over one filled level for every 20 anions, which in oxides usually puts it 0.2 to 0.7 eV under the highest, and with nitrogen can put it further. Its conduction edge passes over up to as many empty levels that are spread over fewer than ten atoms.", "notes_on_the_results": {"known_limit": "Against 12 measured cases on GaN and SiC, ten of this method's conduction edges were within about 0.8 eV, as often high as low. MgO's was about 3 eV too low, and that of an oxide of Al and Ti 1.5 eV too high. So a change in the barrier for electrons between insulators was no better than predicting none. "}, "run_times": ["r²SCAN and HSE06 on the channel's crystal (8 atoms): 8 s on 16 vCPUs (Intel Xeon).", "melt, quench and vibrations of the glass with PET-MAD, 6 runs (105 atoms): 1,273 to 3,228 s each on 4 vCPUs (AMD EPYC, Intel Xeon).", "r²SCAN relaxation of the glass in the DFT code, 6 runs (105 atoms): 143 to 1,404 s each on 16 vCPUs (AMD EPYC, Intel Xeon).", "levels of the glass in the DFT code, once with HSE06 and twice with dielectric-dependent PBE0, 6 runs (105 atoms): 282 to 732 s each on 16 vCPUs (AMD EPYC).", "melt and quench of the insulator on the channel with PET-MAD, 10 runs (276 atoms): 699 to 2,722 s each on 16 vCPUs (AMD EPYC, Intel Xeon).", "r²SCAN relaxation of the stack in the DFT code, 10 runs (372 atoms): 175 to 403 s each on 16 vCPUs (AMD EPYC, Intel Xeon)."]}